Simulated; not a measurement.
{"formula": "Bi6MgO7(PO4)2", "space_group": "C2", "property": "electric field gradients and quadrupole couplings", "method": {"name": "r²SCAN", "program": "dft", "known_error": "In our tests on 74 crystals, 83 quadrupole couplings of various elements lay typically 10% from the measured ones, and within 25% four times in five, though small ones can be far off."}, "notes": ["The gradients are for atoms at rest. Vzz is the tensor's principal value of largest size. A coupling is the size of eQVzz/h, for the isotope's tabulated quadrupole moment Q (Stone, IAEA, INDC(NDS)-0833, 2021, and for Bi arXiv:2503.19488). A site's number counts its element's sites in the structure's order. The gradients are calculated with harder PAW data than usual, which can change the gradients at elements other than Bi by about a tenth.", "Spin–orbit coupling is left out, which can move the gradients at and beside Bi. In our tests it moved some heavy elements' by next to nothing, and Bi's in Bi₂Se₃ by over half.", "The remaining notes are on the crystal's structure and ground state.", "With spin–orbit coupling a gap in r²SCAN is usually too narrow, so it needn't be nearer the real one than the gap without."], "caution": "Some of these results are doubtful; see the notes after them.", "structure": {"cell": {"a": 15.386, "b": 5.468, "c": 16.961, "beta": 104.05}, "sites": [["Bi", "4c", 0.0273, 0, 0.7416], ["Bi", "4c", 0.0306, 0.4316, 0.407], ["Bi", "4c", 0.068, 0.433, 0.9214], ["Bi", "4c", 0.0977, 0.9321, 0.0868], ["Bi", "4c", 0.1474, 0.4662, 0.2397], ["Bi", "4c", 0.21, 0.9065, 0.3896], ["Mg", "4c", 0.1831, 0.4687, 0.7588], ["P", "4c", 0.1374, 0.8426, 0.5857], ["P", "4c", 0.2133, 0.959, 0.893], ["O", "2a", 0, 0.2075, 0], ["O", "2a", 0, 0.713, 0], ["O", "4c", 0.0213, 0.1712, 0.1601], ["O", "4c", 0.0371, 0.6647, 0.1598], ["O", "4c", 0.0403, 0.8199, 0.5969], ["O", "4c", 0.0623, 0.363, 0.7053], ["O", "4c", 0.0957, 0.1501, 0.3394], ["O", "4c", 0.1031, 0.6349, 0.3404], ["O", "4c", 0.1486, 0.6929, 0.5117], ["O", "4c", 0.1611, 0.1106, 0.5778], ["O", "4c", 0.1718, 0.9642, 0.9659], ["O", "4c", 0.1695, 0.1724, 0.835], ["O", "4c", 0.1836, 0.4923, 0.0872], ["O", "4c", 0.189, 0.7166, 0.8448], ["O", "4c", 0.2081, 0.83, 0.262], ["O", "4c", 0.2003, 0.7231, 0.6633]], "relaxed_in": "r²SCAN", "starting_structure": "a guess, made by putting other elements into another crystal's structure, and relaxing or resizing it with learned potentials"}, "values": {"sites": {"Bi1": {"Vzz_1e21_V_per_m2": -50.7, "asymmetry": 0.3, "Vzz_axis": "at 42° to its shortest bond (to O)", "isotope": "209Bi", "quadrupole_coupling_size_MHz": 517, "highest_NQR_line_MHz": 85.6}, "Bi2": {"Vzz_1e21_V_per_m2": -67.7, "asymmetry": 0.44, "Vzz_axis": "at 37° to its shortest bond (to O)", "isotope": "209Bi", "quadrupole_coupling_size_MHz": 690, "highest_NQR_line_MHz": 113}, "Bi3": {"Vzz_1e21_V_per_m2": -37.2, "asymmetry": 0.42, "Vzz_axis": "at 34° to its shortest bond (to O)", "isotope": "209Bi", "quadrupole_coupling_size_MHz": 380, "highest_NQR_line_MHz": 62.3}, "Bi4": {"Vzz_1e21_V_per_m2": -39.3, "asymmetry": 0.12, "Vzz_axis": "at 29° to its shortest bond (to O)", "isotope": "209Bi", "quadrupole_coupling_size_MHz": 401, "highest_NQR_line_MHz": 66.7}, "Bi5": {"Vzz_1e21_V_per_m2": -48.5, "asymmetry": 0.31, "Vzz_axis": "at 47° to its shortest bond (to O)", "isotope": "209Bi", "quadrupole_coupling_size_MHz": 494, "highest_NQR_line_MHz": 81.8}, "Bi6": {"Vzz_1e21_V_per_m2": -47.6, "asymmetry": 0.35, "Vzz_axis": "at 30° to its shortest bond (to O)", "isotope": "209Bi", "quadrupole_coupling_size_MHz": 485, "highest_NQR_line_MHz": 80.1}, "Mg": {"Vzz_1e21_V_per_m2": 1.89, "asymmetry": 0.8, "isotope": "25Mg", "quadrupole_coupling_size_MHz": 9.11, "highest_NQR_line_MHz": 2.49}, "P1": {"Vzz_1e21_V_per_m2": 2.14, "asymmetry": 0.79}, "P2": {"Vzz_1e21_V_per_m2": -2.42, "asymmetry": 0.59}, "O1": {"Vzz_1e21_V_per_m2": -1.44, "asymmetry": 0.84, "isotope": "17O", "quadrupole_coupling_size_MHz": 0.891, "highest_NQR_line_MHz": 0.242}, "O2": {"Vzz_1e21_V_per_m2": 3.58, "asymmetry": 0.99, "isotope": "17O", "quadrupole_coupling_size_MHz": 2.21, "highest_NQR_line_MHz": 0.586}, "O3": {"Vzz_1e21_V_per_m2": -4.99, "asymmetry": 0.28, "isotope": "17O", "quadrupole_coupling_size_MHz": 3.09, "highest_NQR_line_MHz": 0.913}, "O4": {"Vzz_1e21_V_per_m2": -5.01, "asymmetry": 0.55, "isotope": "17O", "quadrupole_coupling_size_MHz": 3.1, "highest_NQR_line_MHz": 0.883}, "O5": {"Vzz_1e21_V_per_m2": 7.87, "asymmetry": 0.69, "isotope": "17O", "quadrupole_coupling_size_MHz": 4.87, "highest_NQR_line_MHz": 1.36}, "O6": {"Vzz_1e21_V_per_m2": -6.16, "asymmetry": 0.8, "isotope": "17O", "quadrupole_coupling_size_MHz": 3.81, "highest_NQR_line_MHz": 1.04}, "O7": {"Vzz_1e21_V_per_m2": -4.54, "asymmetry": 0.66, "isotope": "17O", "quadrupole_coupling_size_MHz": 2.81, "highest_NQR_line_MHz": 0.786}, "O8": {"Vzz_1e21_V_per_m2": -6.03, "asymmetry": 0.72, "isotope": "17O", "quadrupole_coupling_size_MHz": 3.74, "highest_NQR_line_MHz": 1.03}, "O9": {"Vzz_1e21_V_per_m2": 7.86, "asymmetry": 0.19, "isotope": "17O", "quadrupole_coupling_size_MHz": 4.87, "highest_NQR_line_MHz": 1.45}, "O10": {"Vzz_1e21_V_per_m2": 8.26, "asymmetry": 0.26, "isotope": "17O", "quadrupole_coupling_size_MHz": 5.12, "highest_NQR_line_MHz": 1.51}, "O11": {"Vzz_1e21_V_per_m2": 8.96, "asymmetry": 0.05, "isotope": "17O", "quadrupole_coupling_size_MHz": 5.55, "highest_NQR_line_MHz": 1.66}, "O12": {"Vzz_1e21_V_per_m2": 7.9, "asymmetry": 0.25, "isotope": "17O", "quadrupole_coupling_size_MHz": 4.89, "highest_NQR_line_MHz": 1.45}, "O13": {"Vzz_1e21_V_per_m2": 7.86, "asymmetry": 0.17, "isotope": "17O", "quadrupole_coupling_size_MHz": 4.86, "highest_NQR_line_MHz": 1.45}, "O14": {"Vzz_1e21_V_per_m2": 8.76, "asymmetry": 0.15, "isotope": "17O", "quadrupole_coupling_size_MHz": 5.42, "highest_NQR_line_MHz": 1.62}, "O15": {"Vzz_1e21_V_per_m2": -6.21, "asymmetry": 0.74, "isotope": "17O", "quadrupole_coupling_size_MHz": 3.84, "highest_NQR_line_MHz": 1.06}, "O16": {"Vzz_1e21_V_per_m2": 7.66, "asymmetry": 0.22, "isotope": "17O", "quadrupole_coupling_size_MHz": 4.74, "highest_NQR_line_MHz": 1.41}}}, "ground_state": {"method": "r²SCAN", "program": "dft", "energy_above_hull_meV_per_atom": 0, "magnetic_order": "none"}, "notes_on_the_results": {"notes": ["By Löwdin's projections, Bi1's p orbital along the axis of Vzz holds 0.65 electrons, and the two across it 0.50 each on average; Bi2's p orbital along the axis of Vzz holds 0.71 electrons, and the two across it 0.49 each on average; Bi5's p orbital along the axis of Vzz holds 0.64 electrons, and the two across it 0.51 each on average. These counts move charge from anions to cations, so they compare only between sites with like neighbours, and to about 0.03 electron. In our tests such counts followed large changes of a gradient, but not always those of about 10%.", "Where the asymmetry is near 1, Vzz's sign and axis say little.", "The remaining notes are on the crystal's structure and ground state.", "The ground state's band edges weren't searched for again with spin–orbit coupling, so its gap with that may be too wide.", "Without spin–orbit coupling, a wide gap in r²SCAN of an oxide of Bi is typically within about 10% of the measured edge of absorption."]}, "run_times": {"this_property": ["r²SCAN single point with electric field gradients (48 atoms, 80 k-points, 800 eV cutoff): 2.4 min on 16 vCPUs (AMD EPYC).", "r²SCAN single point (48 atoms, 80 k-points): 78 s on 16 vCPUs (AMD EPYC).", "Together these used 59 vCPU-minutes."]}}